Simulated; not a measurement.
{"molecule": "nPrCHO", "what": "The cross section and rate for the ionisation of butanal by electrons, with its polarisability, in the gas", "formula": "C4H8O", "smiles": "CCCC=O", "about": "Each species is calculated as one molecule in vacuum, in its lowest form found. Molecules are chosen to fill series, and some have never been made.", "series": ["The ions of aldehydes and ketones, in the gas"], "method": {"structure": "The lowest form found of the neutral, a singlet, from starts that the learned potential OrbMol-v2 proposed. It was relaxed in ωB97X-D3(BJ), in PySCF.", "cross_section": "The binary-encounter-Bethe (BEB) model of Kim and Rudd (Phys. Rev. A 50, 3954), a formula with no fitted constant, on the binding and kinetic energies of Hartree–Fock orbitals from PySCF 2.15.1. Those are in def2-TZVP. The level with the largest share (97%) of the orbital that ωB97X-D3(BJ)'s ion lacks is moved to ωB97M-V's vertical ionisation energy, as is any that lies above that, and the others keep Hartree–Fock's energies, which are often too deep. The rates depend strongly on those levels, so they're rougher than the peak. It's the total over all the ions that a collision gives, but leaves out excitation followed by autoionisation. Orbitals of like energies are listed together.", "on_G₀W₀'s_levels": "The same sum, on ωB97X-D3(BJ)'s orbitals in that basis, with their binding energies from PySCF's G₀W₀ (density-fitted, by analytic continuation), and with no level moved. Each estimates a band of the photoelectron spectrum, without spin–orbit coupling, though beyond about 20 eV a real band often breaks up into satellites. Levels that DFT puts deeper than 40 eV only keep DFT's energies, and are marked so. A level's make-up is Löwdin's, in the free atoms' orbitals.", "dipole_and_polarisability": "ωB97M-V without its VV10 term, in PySCF, with all electrons in x2c-TZVPPall and diffuse functions. The polarisability is the electronic part alone, from the dipole in small static fields."}, "checks_against_measurements": ["On 13 measured peak cross sections of main-group molecules (etchants, CO2 and halides of Si, Ga, Ge and Sn), BEB on Hartree–Fock's levels is off by a mean of 1.54 Å² (20.6%), and it misses the limits that were set beforehand (20% in values, 50% in their differences, and 85% of those with the right sign). Its mean signed error is -9.8%, and its largest is 3.71 Å². Its differences between related molecules are 38% off, and 10 of the 11 that are clearly not zero have the right sign. On those 13, BEB on G₀W₀'s levels is off by 22.7%, and misses the limits too. On 7 more (alcohols, oxides of nitrogen and C2H2), which are too few to judge, the two are off by 12.5% and 20.6%, or 16.1% and 19.5% with a rough value for SiMe4.", "The rates, and the cross sections away from the peak, aren't checked.", "On 240 measured photoelectron bands up to 20 eV, of 50 small closed-shell molecules with no metal (matched in order), G₀W₀ is off by a mean of 0.24 eV (1.6%) and at most 1.0 eV, which passes the limit of 3% that was set beforehand. On 58 measured first bands of closed shells, many with heavy atoms, G₀W₀ is off by a mean of 0.15 eV (1.3%) and at most 0.5 eV, which passes the limit of 3% that was set beforehand. Radicals' aren't checked.", "On 16 measured polarisabilities (of hydrides, halides, three metallocenes and OsO4), ωB97M-V is off by a mean of 0.31 Å³ (3.6%), which passes the limit of 6% that was set beforehand, as do its trends. Its mean signed error is -2.2%, and its largest is 0.93 Å³. Its differences between related molecules are 11% off, and 23 of the 23 that are clearly not zero have the right sign."], "vertical_ionisation_energy_eV": {"ωB97M-V": 9.91, "PBE0-D3(BJ)": 9.74, "r²SCAN-D4": 9.56, "B2GP-PLYP-D3(BJ)": 10.02, "CCSD(T)": 10.03}, "Hartree–Fock_orbitals_[binding_eV,kinetic_eV,electrons]": [[11.4, 54.2, 2, "moved to the ionisation energy"], [13.0, 29.6, 2], [13.3, 32.3, 2], [13.7, 43.1, 2], [14.0, 39.2, 2], [15.4, 30.8, 4], [17.3, 50.1, 2], [17.6, 23.9, 2], [18.3, 40.9, 2], [20.9, 42.0, 2], [23.0, 36.9, 2], [26.5, 37.9, 2], [29.4, 36.4, 2], [37.9, 72.7, 2], [306.3, 435.9, 8], [559.3, 794.5, 2]], "BEB_cross_section_Å²": {"10 eV": 0.00859, "12 eV": 0.205, "15 eV": 0.86, "20 eV": 3.02, "30 eV": 6.72, "50 eV": 10.1, "70 eV": 11.1, "100 eV": 11.0, "200 eV": 8.96, "500 eV": 5.35, "1000 eV": 3.27}, "its_peak": {"eV": 82, "Å²": 11.1}, "BEB_rate_coefficient_for_Maxwellian_electrons_m³_per_s": {"kT = 2 eV": {"value": 1.5e-16, "with_the_methods'_highest_and_lowest_ionisation_energies": [1.4e-16, 1.7e-16]}, "kT = 3 eV": {"value": 1.4e-15, "with_the_methods'_highest_and_lowest_ionisation_energies": [1.4e-15, 1.5e-15]}, "kT = 5 eV": {"value": 1.1e-14, "with_the_methods'_highest_and_lowest_ionisation_energies": [1.1e-14, 1.1e-14]}, "kT = 10 eV": {"value": 6.5e-14, "with_the_methods'_highest_and_lowest_ionisation_energies": [6.5e-14, 6.7e-14]}}, "on_G₀W₀'s_levels": {"G₀W₀_levels_[binding_eV,kinetic_eV,electrons,make-up]": [[10.2, 57.8, 2, "66% O 2p"], [12.4, 29.7, 2, "49% H 1s, 46% C 2p"], [12.6, 33.4, 2, "61% C 2p, 34% H 1s"], [13.0, 39.2, 2, "77% C 2p"], [13.3, 43.5, 2, "42% O 2p, 38% C 2p"], [14.5, 36.6, 2, "53% C 2p, 27% H 1s"], [14.7, 32.6, 2, "57% C 2p, 23% H 1s"], [15.7, 51.1, 2, "42% O 2p, 36% C 2p"], [16.5, 24.8, 2, "67% C 2p, 24% H 1s"], [16.6, 37.3, 2, "58% C 2p, 20% O 2p"], [18.9, 41.0, 2, "31% C 2p, 28% H 1s"], [20.7, 37.0, 2, "35% C 2s, 29% H 1s"], [23.4, 38.8, 2, "48% C 2s, 24% H 1s"], [25.6, 37.3, 2, "61% C 2s, 22% H 1s"], [32.3, 73.3, 2, "56% O 2s"], [280.3, 435.5, 8, "99% C 1s", "DFT's"], [522.9, 793.8, 2, "100% O 1s", "DFT's"]], "BEB_cross_section_Å²": {"12 eV": 0.156, "15 eV": 1.06, "20 eV": 3.61, "30 eV": 7.71, "50 eV": 11.3, "70 eV": 12.2, "100 eV": 12.0, "200 eV": 9.73, "500 eV": 5.78, "1000 eV": 3.52}, "its_peak": {"eV": 79, "Å²": 12.3}, "BEB_rate_coefficient_for_Maxwellian_electrons_m³_per_s": {"kT = 2 eV": 1.6e-16, "kT = 3 eV": 1.6e-15, "kT = 5 eV": 1.3e-14, "kT = 10 eV": 7.5e-14}, "agreement": "Its first level, at 10.20 eV, is 3% above ωB97M-V's vertical ionisation energy. Its peak is 10% above that on Hartree–Fock's levels, and its rate at kT = 3 eV is 15% above theirs."}, "in_ωB97M-V": {"dipole_moment_D": 2.7, "mean_polarisability_Å³": 8.15}, "atoms_in_ωB97X-D3(BJ)_Å": "C 0.000 0.000 0.000; C 1.442 0.495 -0.095; C 2.404 -0.341 0.742; C 3.843 0.109 0.681; O 4.245 1.048 0.038; H -0.675 0.618 -0.612; H -0.368 0.033 1.039; H -0.091 -1.042 -0.351; H 1.508 1.546 0.228; H 1.781 0.487 -1.144; H 2.113 -0.348 1.809; H 2.386 -1.405 0.439; H 4.557 -0.501 1.292", "run_times": ["ωB97X-D3(BJ) relaxations of a neutral species, with its vibrations, and its single points in four functionals and with spin–orbit coupling, and its ions at that structure, its Hartree–Fock orbitals and its dipole in small fields, in PySCF (13 atoms): 325 s on 4 vCPUs (AMD EPYC).", "ωB97X-D3(BJ) single points of a neutral and its cation, with the neutral's Hartree–Fock orbitals and G0W0 levels, in PySCF (13 atoms): 31 s on 4 vCPUs (AMD EPYC)."]}